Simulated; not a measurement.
{"formula": "Er5Sb3", "space_group": "Pnma", "property": "Bader charges", "method": {"name": "r²SCAN+rVV10, with Bader's analysis of the density", "program": "our DFT code", "known_error": "In our tests on ten compounds of lanthanides with 4f in the core, our DFT code's charge on the lanthanide was 0.03 to 0.08 e higher than VASP's, and no other element's differed by more."}, "notes": ["Sites are numbered by element in the order of the structure's list, and are given only where an element's atoms differ by 0.05 e or more.", "A Bader charge is not an oxidation state: in a salt it's usually smaller, and in an alloy it also counts how the atoms share the space.", "Our own script averages the atoms' charges, and gives any maximum of the density on a bond between two like atoms of a non-metal or metalloid to those atoms.", "Electrons between the atoms, as in an electride, count as an atom's unless the density has a maximum there.", "The values leave out spin–orbit coupling.", "The remaining notes are on the crystal's structure and ground state.", "Er is calculated as trivalent, with its 4f electrons held in the core, so their moment and levels are left out. Its PAW file is pslibrary's, regenerated with an added f projector that was set by agreement with VASP.", "The ground state's values with spin–orbit coupling are our DFT code's without it, plus the changes that VASP finds in r²SCAN, since our DFT code can't add it with our PAW files that hold 4f electrons in the core."], "values": {"mean_charges_e": {"Er": 1.2, "Sb": -1.96}, "charges_of_unlike_sites_e": {"Er1": 1.07, "Er2": 1.44, "Er3": 1.25, "Er4": 1.13, "Sb1": -2.07, "Sb2": -1.91}, "mean_basin_volumes_Å3": {"Er": 19.5, "Sb": 38.3}, "electrons_outside_the_atoms_per_formula_unit": null}, "structure": {"cell": {"a": 11.67, "b": 9.129, "c": 8.001}, "sites": [["Er", "4c", 0.0046, 0.25, 0.0242], ["Er", "4c", 0.2273, 0.25, 0.3276], ["Er", "4c", 0.2911, 0.25, 0.8432], ["Er", "8d", 0.0662, 0.0591, 0.691], ["Sb", "4c", 0.4754, 0.25, 0.096], ["Sb", "8d", 0.1743, 0.5087, 0.0633]], "relaxed_in": "r²SCAN+rVV10", "starting_structure": "a measured one from the Crystallography Open Database"}, "ground_state": {"method": "r²SCAN+rVV10", "program": "our DFT code", "energy_above_hull_meV_per_atom": 0, "magnetic_order_without_4f_moments": "none"}, "notes_on_the_results": {"notes": ["The density has maxima away from the nuclei, whose electrons belong to no atom.", "Some maxima of the density away from the nuclei are so faint that a small change of the density could remove them, so we give no value for the electrons outside the atoms. Summed over a formula unit's atoms, the charges equal the number of those electrons, so the mean charges share that doubt.", "The remaining notes are on the crystal's structure and ground state.", "In r²SCAN+rVV10 the crystal came out without moments, but a metal with much Er can have a lower state with weak 5d moments, as the element has. Its formation energy, and any height above the hull, would then be slightly too high."]}, "run_times": {"this_property": ["Our DFT code, r²SCAN+rVV10 single point with Bader charges (32 atoms, 120 k-points): 1.8 min on 16 vCPUs (Intel Xeon)."]}}